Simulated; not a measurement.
{"formula": "CsTlSe", "space_group": "P4/nmm", "property": "refractive index and optical absorption", "method": {"name": "r²SCAN+rVV10 by independent particles, moved to HSE06's gap, without excitons, local fields, phonons or spin–orbit coupling", "program": "dft", "known_error": "In our tests on 54 crystals with direct gaps over 1.2 eV, it missed the refractive index measured below the gap by 3% on average, while Abbe numbers were about a quarter too high, and absorption near the edge was often only half the measured."}, "notes": ["If p, d or f levels of Tl form a band edge, spin–orbit coupling mixes them, which can brighten a weak or forbidden transition, though not one that parity forbids, and can shrink the spread between polarisations.", "The onsets share the error of HSE06's gap. In our tests on 150 semiconductors to which it gave 1 to 4 eV, HSE06 missed the measured gap by 0.3 eV on average, and was up to about 1 eV too narrow in ionic ones.", "The remaining notes are on the crystal's structure and ground state.", "The gap in r²SCAN+rVV10 is typically 20 to 30% too narrow, by our tests."], "caution": "Some of these results are doubtful; see the notes after them.", "values": {"refractive_index_at_long_wavelengths": 2.57, "electronic_permittivity": 6.58, "refractive_index_at_589_nm": 2.94, "refractive_index_at_589_nm_by_polarisation": {"across c": 2.92, "along c": 2.99}, "birefringence_at_long_wavelengths": 0.031, "birefringence_at_589_nm": 0.076, "abbe_number": null, "onset_of_direct_absorption_at_1_per_μm_eV": 1.62, "onset_above_band_gap_eV": 0.11, "onset_of_direct_absorption_at_10_per_μm_eV": 2.68, "direct_absorption_at_589_nm_per_μm": 5.2, "efficiency_of_an_ideal_solar_cell_0.5_μm_thick_by_direct_absorption_percent": 27.4}, "structure": {"origin_choice": 2, "cell": {"a": 5.135, "c": 8.534}, "sites": [["Cs", "2c", 0.25, 0.25, 0.3469], ["Tl", "2a", 0.75, 0.25, 0], ["Se", "2c", 0.25, 0.25, 0.7683]], "relaxed_in": "r²SCAN+rVV10", "starting_structure": "a calculated one, made by putting other elements into a structure from the Materials Project or the Crystallography Open Database and relaxing it with the learned potential PET-OMat"}, "ground_state": {"method": "r²SCAN+rVV10", "program": "dft", "energy_above_hull_meV_per_atom": 76, "magnetic_order": "none"}, "notes_on_the_results": {"notes": ["Every transition is moved up by 0.24 eV, which makes the least direct gap 1.51 eV, as in HSE06. That is also its band gap.", "The transition across r²SCAN+rVV10's least direct gap, at M, is weak: its Kane energy 2|p|²/m is 0.29 eV, as a mean over polarisations (0.43 across c and 0.00 along c). Several states lie at each end, and the Kane energy is summed over those at one end. The first transition at that point whose mean Kane energy is 1 eV or more lies 1.93 eV higher.", "Some polarisation reaches 1 per μm at 1.56 eV, and at 1.92 eV all of them do, a spread of 0.36 eV. By axis, it is first reached at 1.56 eV across c and 1.92 eV along c.", "Up to 9 eV, the mean ε₂, smoothed by 0.1 eV, has peaks of 16 at 3.7 eV and 3.2 at 7.4 eV.", "Light of 589 nm lies above the direct gap, so the index there is the real part of a complex one, which we haven't tested and which can change fast with the wavelength. The mean index rises by 0.0692 from 656 to 486 nm, for an Abbe number of 28.0, which doesn't count, since the crystal absorbs at or near those wavelengths.", "Sunlight (AM1.5G) offers 28.6 mA/cm² above the band gap of 1.51 eV, of which a film 500 nm thick on a mirror, with no reflection at its front, absorbs 24.6. With only the radiative loss of a perfect absorber with that gap, a film's efficiency would be 27.4%.", "The remaining notes are on the crystal's structure and ground state.", "The crystal lies 76 meV per atom above another structure of this formula, one from our own calculations in space group C2/m."]}, "run_times": {"this_property": ["HSE06 single point with band energies (6 atoms, 64 k-points, bands at 3 k-points): 18 s on 16 vCPUs (AMD EPYC).", "r²SCAN+rVV10 single point with independent-particle optics (6 atoms, 72 k-points, 77 bands, k·p interpolation between the k-points): 40 s on 4 vCPUs (Intel Xeon).", "r²SCAN+rVV10 single point with independent-particle optics (6 atoms, 72 k-points, 1 k-point for the optics, 11 empty bands): 20 s on 4 vCPUs (Intel Xeon).", "Together these used 8.8 vCPU-minutes."]}}